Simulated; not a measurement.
{"material": "amorphous SiO₂/largely crystalline HfO₂ with an oxide layer of 50% Dy and 50% Gd, at 3.6×10¹⁴ cations/cm²", "family": "thinner and thicker dipole layers between amorphous silica and largely crystalline hafnia", "design": {"dopant": "Dy", "codopant": "Gd", "share": 50, "cations": 4}, "added_cations_1e14_per_cm2": {"Dy": 1.81, "Gd": 1.81}, "method": "Learned potentials made this structure. NEP89 quenched the two films, and PET-MAD relaxed them, and then, with every mass set to 25 u, melted the middle of the stack at 5000 K, held it at 3200 K for 4.5 ps, cooled it to 1400 K in 9 ps and then to 100 K, and relaxed it. r²SCAN in VASP at 420 eV (PAW, Γ point, dipole correction) then relaxed it for up to 12 steps, towards 0.12 eV/Å. Atoms tagged 0 stayed where the potentials put them, and those tagged 2 moved as one body. A threshold shift is the vacuum step of a blank, which is the same stack with a layer of HfO₂, less this stack's. The learned potential is poor for open 4f shells, so it melted Y in place of Dy, and only the DFT relaxation tells the two apart. There Dy is trivalent, with its 4f electrons held in the core, so their levels are left out of the gap. The learned potential is poor for open 4f shells, so it melted Y in place of Gd, and only the DFT relaxation tells the two apart. There Gd is trivalent, with its 4f electrons held in the core, so their levels are left out of the gap. Our DFT code has no PAW file of Eu, Gd or Yb with 4f in the core, so VASP calculated these cells. The undoped ones are our DFT code's. The blank's layer has as many cations as this one. What HSE06 adds to the blank is taken from a blank with eight. No cell was tested for whether bonds still join the silica to the hafnia.", "check_against_measurements": "At this dose the method failed its check. With La, Al and Y, mean shifts from the blank were 0.165 V off, where predicting no shift gives 0.166, though the three came out in the measured order. From the stack with no layer, which wasn't the check's zero, they were 0.05 V off. The measured values were interpolated or scaled from other doses, and the other elements and quantities are unchecked at this one. Measured with Dy alone, in other stacks: about −0.25 V from a 1 nm cap, of which an unknown share reached the interface (Van Elshocht et al., Journal of Vacuum Science and Technology B 27, 209, 2009). Measured with Gd alone, in other stacks: about −0.35 V from a cap of unknown dose, though +0.11 V without the gate's silicon overlayer (Caraveo-Frescas et al., Applied Physics Letters, 2012).", "limits": "There is no silicon channel, gate metal or fixed charge, and the layer was put at the interface by hand. The potentials have no explicit long-range electrostatics. PET-MAD's energies favour large dipoles more than r²SCAN's do, so it probably exaggerates differences between layers. The slab's free faces can set its gap. The melt's height is fixed by an assumed volume for each oxide, which the added thickness mostly repeats.", "note": "This is one small glass. Its step scatters from glass to glass by 0.6 to 1.2 V, depending on the layer, so only the mean of many is a prediction. A state's shares are of its weight inside VASP's PAW spheres, and another division would give other shares.", "caution": "Some of these results are doubtful; see the notes after them.", "zero_of_the_shifts": "The blank only adds HfO₂ to HfO₂, which should shift nothing, yet its vacuum step lies 0.21 ± 0.05 V from that of the stack with no layer, for an unknown cause. So the zero of these shifts is unsure by about that much, and those from the blank were mostly more negative than the measured ones.", "threshold_shift_of_all_cells_V": {"mean": -0.305, "standard_error": 0.072, "cells": 127, "mean_from_the_stack_with_no_layer": -0.09}, "r2SCAN": {"vacuum_step_hafnia_less_silica_eV": -0.461, "slab_gap_eV": 4.363, "highest_filled_state_shares": {"Si": 0.0, "O": 0.95, "Hf": 0.05, "Gd": 0.0, "Dy": 0.0}, "lowest_empty_state_shares": {"Si": 0.13, "O": 0.4, "Hf": 0.16, "Gd": 0.09, "Dy": 0.22}, "threshold_shift_V": -0.55, "largest_force_left_eV_per_angstrom": 0.249, "dopants": {"Dy": {"effective_coordination_number": 4.18, "oxygen_bond_angstrom": 2.173, "share_of_its_oxygens_on_Si": 0.44, "share_of_its_oxygens_on_Hf": 0.56}, "Gd": {"effective_coordination_number": 5.22, "oxygen_bond_angstrom": 2.239, "share_of_its_oxygens_on_Si": 0.36, "share_of_its_oxygens_on_Hf": 0.73}}, "Si_O_Si_bridges": 45, "oxygens_on_one_Si": 6, "O_O_bonds": 0}, "structure_from_the_learned_potentials": {"cell_angstrom": [10.5, 10.5, 27.0], "elements": "Si O Si Si Si O O O O Si O O Si O O O O O Si O O Si O O Si Si O Si O Si O O O O Si O O Si O Si O O O Si Si O Si Si Si O Si O O O Si O O O O O O O O Si O O O O O Si O O Hf O Hf O O O O O O Hf O O O Hf Hf O Hf O O Hf Hf Hf O O Hf O Hf O O Hf Hf Hf O Hf O O O Hf O O Hf Hf Hf O O O O O O Hf O O Hf O O O O O O O O O O Hf O O Hf Hf O O O O Gd O O O Dy Dy O O Gd O", "tags": "0000100111000100000111001101100111011011100001101100001110011011110010002212121222122121222221112111211221222211221221211221112222211111121111111111111111", "positions_angstrom": [[8.664, 9.329, 6.084], [10.185, 8.838, 6.023], [7.684, 6.596, 5.937], [7.259, 2.282, 8.363], [7.702, 9.01, 11.569], [2.057, 10.131, 6.005], [5.978, 1.662, 7.569], [3.532, 5.267, 18.053], [4.838, 7.403, 11.708], [2.768, 2.359, 8.941], [9.453, 3.037, 5.09], [3.985, 9.291, 7.48], [4.941, 5.082, 6.11], [10.125, 10.24, 9.444], [10.035, 4.465, 7.339], [1.264, 8.725, 8.069], [8.048, 9.364, 7.604], [1.68, 3.224, 8.136], [7.469, 8.053, 8.404], [3.586, 9.663, 12.489], [3.61, 7.296, 9.406], [1.861, 9.684, 12.312], [6.226, 5.941, 5.594], [8.746, 0.332, 5.474], [5.238, 4.345, 9.025], [3.922, 6.393, 10.723], [8.416, 2.32, 7.248], [9.225, 0.758, 10.349], [4.115, 3.213, 9.196], [5.539, 1.998, 6.023], [4.389, 0.881, 5.753], [10.465, 6.11, 12.154], [10.216, 7.55, 9.892], [7.943, 1.412, 9.572], [3.386, 0.126, 6.794], [2.238, 1.892, 10.369], [0.382, 5.01, 9.733], [2.026, 5.938, 5.958], [8.64, 10.319, 11.557], [4.785, 9.056, 11.559], [6.714, 3.68, 8.989], [6.88, 1.986, 5.101], [7.811, 8.13, 5.336], [4.512, 8.522, 8.781], [0.859, 4.606, 8.253], [10.163, 1.924, 10.993], [1.189, 2.069, 11.588], [1.22, 8.806, 6.447], [2.39, 4.79, 12.764], [5.141, 5.322, 10.356], [9.922, 4.499, 5.71], [8.8, 5.603, 5.315], [1.813, 5.718, 7.559], [5.887, 7.891, 8.263], [9.965, 6.057, 10.632], [1.468, 3.474, 12.331], [6.194, 9.577, 12.157], [4.932, 5.23, 7.714], [3.539, 5.602, 5.492], [1.619, 9.178, 10.77], [1.266, 8.748, 13.45], [0.9, 5.006, 5.194], [4.671, 9.54, 10.035], [0.559, 8.888, 9.537], [7.565, 8.399, 10.033], [8.404, 5.641, 10.692], [4.967, 3.49, 5.799], [1.839, 7.519, 5.705], [2.604, 5.844, 11.434], [8.409, 1.913, 5.677], [7.998, 6.759, 7.552], [3.024, 1.074, 8.038], [6.368, 5.221, 20.384], [7.48, 3.471, 20.093], [4.757, 10.42, 17.791], [10.201, 10.469, 19.896], [3.433, 1.738, 14.57], [7.81, 1.722, 21.907], [6.344, 1.671, 14.568], [5.001, 1.719, 21.859], [10.2, 3.464, 19.892], [3.704, 10.468, 21.483], [8.846, 5.257, 17.788], [2.232, 10.468, 20.091], [7.481, 10.473, 20.094], [2.179, 8.712, 16.685], [1.116, 1.718, 20.373], [6.101, 5.258, 18.216], [1.118, 8.718, 20.375], [2.56, 8.72, 21.905], [2.559, 1.721, 21.899], [8.956, 3.469, 21.48], [1.118, 5.217, 20.374], [10.009, 3.424, 17.676], [8.585, 3.396, 16.112], [3.337, 7.034, 16.241], [6.369, 8.723, 20.382], [8.541, 10.434, 16.205], [9.981, 6.942, 17.728], [8.714, 7.074, 15.898], [4.952, 10.471, 19.9], [4.748, 6.952, 17.788], [2.156, 5.278, 16.424], [8.955, 10.471, 21.482], [7.812, 5.22, 21.91], [2.246, 1.722, 16.241], [10.254, 1.72, 21.852], [5.002, 5.22, 21.858], [2.23, 6.968, 20.092], [6.366, 1.722, 20.383], [6.022, 10.148, 16.195], [0.87, 5.274, 18.118], [3.704, 6.968, 21.484], [3.702, 3.468, 21.483], [10.02, 0.045, 17.742], [10.199, 6.968, 19.892], [5.002, 8.718, 21.855], [3.588, 8.722, 18.151], [2.559, 5.218, 21.904], [1.435, 0.738, 12.51], [6.139, 1.611, 18.131], [8.958, 6.969, 21.483], [7.812, 8.725, 21.909], [0.864, 1.72, 18.217], [4.689, 3.583, 17.826], [6.181, 7.008, 16.32], [4.951, 6.969, 19.899], [10.254, 5.217, 21.849], [4.951, 3.469, 19.9], [2.231, 3.47, 20.087], [10.254, 8.714, 21.851], [1.776, 5.482, 14.133], [0.877, 8.702, 18.235], [6.146, 8.724, 18.272], [3.618, 1.732, 17.72], [7.456, 8.672, 16.647], [0.827, 7.076, 16.157], [7.48, 6.972, 20.099], [7.394, 1.722, 16.421], [7.387, 5.244, 16.287], [3.476, 10.18, 16.095], [8.877, 8.67, 18.04], [3.536, 3.813, 16.068], [0.98, 0.005, 16.28], [5.052, 3.463, 14.455], [8.865, 1.724, 17.961], [8.064, 7.851, 12.617], [3.936, 4.388, 12.934], [6.987, 5.968, 12.227], [4.83, 0.153, 14.392], [0.993, 3.413, 16.24], [6.104, 3.57, 16.405], [0.038, 7.071, 13.998], [6.877, 5.074, 14.205]]}, "structure_after_r2SCAN": {"cell_angstrom": [10.5, 10.5, 27.0], "elements": "Si O Si Si Si O O O O Si O O Si O O O O O Si O O Si O O Si Si O Si O Si O O O O Si O O Si O Si O O O Si Si O Si Si Si O Si O O O Si O O O O O O O O Si O O O O O Si O O Hf O Hf O O O O O O Hf O O O Hf Hf O Hf O O Hf Hf Hf O O Hf O Hf O O Hf Hf Hf O Hf O O O Hf O O Hf Hf Hf O O O O O O Hf O O Hf O O O O O O O O O O Hf O O Hf Hf O O O O Gd O O O Dy Dy O O Gd O", "tags": "0000100111000100000111001101100111011011100001101100001110011011110010002212121222122121222221112111211221222211221221211221112222211111121111111111111111", "positions_angstrom": [[8.664, 9.329, 6.084], [10.185, 8.838, 6.023], [7.684, 6.596, 5.937], [7.259, 2.282, 8.363], [7.754, 9.056, 11.523], [2.057, 10.131, 6.005], [5.978, 1.662, 7.569], [4.111, 5.214, 17.706], [4.87, 7.448, 11.659], [2.78, 2.363, 8.933], [9.453, 3.037, 5.09], [3.985, 9.291, 7.48], [4.941, 5.082, 6.11], [10.155, 10.277, 9.433], [10.035, 4.465, 7.339], [1.264, 8.725, 8.069], [8.048, 9.364, 7.604], [1.68, 3.224, 8.136], [7.469, 8.053, 8.404], [3.666, 9.732, 12.418], [3.604, 7.314, 9.394], [1.97, 9.724, 12.282], [6.226, 5.941, 5.594], [8.746, 0.332, 5.474], [5.251, 4.35, 9.018], [3.986, 6.407, 10.687], [8.416, 2.32, 7.248], [9.264, 0.803, 10.339], [4.118, 3.229, 9.211], [5.539, 1.998, 6.023], [4.389, 0.881, 5.753], [10.339, 5.954, 12.094], [10.269, 7.587, 9.916], [7.96, 1.435, 9.576], [3.386, 0.126, 6.794], [2.259, 1.836, 10.341], [0.408, 5.015, 9.718], [2.026, 5.938, 5.958], [8.684, 10.363, 11.544], [4.813, 9.087, 11.491], [6.721, 3.681, 8.97], [6.88, 1.986, 5.101], [7.811, 8.13, 5.336], [4.512, 8.522, 8.781], [0.859, 4.606, 8.253], [10.205, 1.966, 10.982], [1.239, 2.057, 11.57], [1.22, 8.806, 6.447], [2.654, 4.689, 12.626], [5.214, 5.378, 10.294], [9.922, 4.499, 5.71], [8.8, 5.603, 5.315], [1.813, 5.718, 7.559], [5.887, 7.891, 8.263], [9.955, 6.065, 10.548], [1.629, 3.444, 12.28], [6.235, 9.638, 12.05], [4.932, 5.23, 7.714], [3.539, 5.602, 5.492], [1.676, 9.231, 10.74], [1.449, 8.728, 13.39], [0.9, 5.006, 5.194], [4.694, 9.587, 9.979], [0.593, 8.927, 9.54], [7.591, 8.437, 10.009], [8.382, 5.731, 10.421], [4.967, 3.49, 5.799], [1.839, 7.519, 5.705], [2.672, 5.795, 11.347], [8.409, 1.913, 5.677], [7.998, 6.759, 7.552], [3.024, 1.074, 8.038], [6.97, 5.142, 19.987], [8.082, 3.393, 19.696], [5.323, 10.35, 17.435], [10.803, 10.39, 19.499], [3.937, 1.672, 14.237], [8.412, 1.644, 21.51], [6.887, 1.591, 14.233], [5.603, 1.64, 21.462], [10.802, 3.386, 19.495], [4.306, 10.39, 21.086], [9.413, 5.171, 17.435], [2.834, 10.389, 19.694], [8.083, 10.395, 19.697], [2.732, 8.639, 16.337], [1.718, 1.64, 19.976], [6.679, 5.183, 17.823], [1.72, 8.64, 19.978], [3.161, 8.641, 21.508], [3.161, 1.642, 21.502], [9.558, 3.39, 21.084], [1.72, 5.139, 19.977], [10.57, 3.348, 17.308], [9.115, 3.343, 15.754], [3.878, 6.958, 15.87], [6.971, 8.644, 19.985], [9.082, 10.357, 15.855], [10.521, 6.868, 17.423], [9.231, 6.977, 15.593], [5.554, 10.393, 19.503], [5.299, 6.893, 17.41], [2.692, 5.215, 16.128], [9.557, 10.392, 21.086], [8.414, 5.141, 21.513], [2.78, 1.638, 15.927], [10.855, 1.641, 21.455], [5.604, 5.141, 21.461], [2.832, 6.89, 19.695], [6.967, 1.643, 19.986], [6.564, 10.058, 15.84], [1.429, 5.174, 17.782], [4.306, 6.889, 21.087], [4.304, 3.39, 21.086], [10.582, -0.036, 17.366], [10.801, 6.889, 19.495], [5.604, 8.64, 21.458], [4.163, 8.638, 17.767], [3.161, 5.14, 21.507], [1.46, 0.746, 12.511], [6.729, 1.502, 17.757], [9.56, 6.89, 21.086], [8.414, 8.646, 21.512], [1.452, 1.638, 17.837], [5.223, 3.51, 17.468], [6.725, 6.946, 15.964], [5.553, 6.89, 19.502], [10.856, 5.138, 21.452], [5.553, 3.39, 19.503], [2.833, 3.392, 19.69], [10.856, 8.635, 21.454], [2.117, 5.42, 13.977], [1.448, 8.658, 17.874], [6.72, 8.652, 17.898], [4.207, 1.668, 17.353], [7.995, 8.609, 16.294], [1.372, 7.003, 15.92], [8.082, 6.894, 19.702], [7.956, 1.654, 16.058], [7.894, 5.135, 16.006], [4.003, 10.137, 15.783], [9.443, 8.601, 17.662], [4.055, 3.75, 15.743], [1.526, -0.066, 15.924], [5.536, 3.377, 14.108], [9.451, 1.654, 17.563], [8.067, 7.908, 12.58], [4.214, 4.33, 12.67], [7.136, 6.014, 12.097], [5.355, 0.102, 14.102], [1.54, 3.329, 15.9], [6.638, 3.455, 16.068], [0.332, 6.957, 13.877], [7.279, 4.999, 13.944]]}, "notes_on_the_results": {"known_limit": "Where our DFT code holds a lanthanide's 4f shell in the core, it uses pslibrary's PAW files with an added f projector. That projector was set by agreement with VASP, so a repeat in VASP isn't wholly independent. "}, "run_times": ["melt and quench of 2 cells with the learned potential PET-MAD, 64 runs (154 atoms): 1,922 to 4,210 s each on 4 vCPUs (AMD EPYC, Intel Xeon).", "r²SCAN relaxation in VASP, 128 runs (154 atoms): 624 to 10,352 s each on 16 vCPUs (AMD EPYC, Intel Xeon).", "HSE06 single point in VASP, 4 runs (154 atoms): 999 to 1,909 s each on 16 vCPUs (AMD EPYC, Intel Xeon)."]}